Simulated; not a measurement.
{"formula": "CaMg3Ga4", "space_group": "P4/mmm", "property": "Bader charges", "method": {"name": "r²SCAN, with Bader's analysis of the density", "program": "our DFT code", "known_error": "In our tests on over 100 crystals, our DFT code's and VASP's mean charges of an element differed by 0.01 e in the median, and by about 0.3 e at most, in perchlorates, where our DFT code's match a calculation with all the electrons."}, "notes": ["Sites are numbered by element in the order of the structure's list, and are given only where an element's atoms differ by 0.05 e or more.", "A Bader charge is not an oxidation state: in a salt it's usually smaller, and in an alloy it also counts how the atoms share the space.", "Our own script averages the atoms' charges, and gives any maximum of the density on a bond between two like atoms of a non-metal or metalloid to those atoms.", "Electrons between the atoms, as in an electride, count as an atom's unless the density has a maximum there."], "values": {"mean_charges_e": {"Ca": 1.27, "Mg": 1.51, "Ga": -1.45}, "charges_of_unlike_sites_e": {"Mg1": 1.54, "Mg2": 1.45, "Mg3": 1.54}, "mean_basin_volumes_Å3": {"Ca": 13.8, "Mg": 7.0, "Ga": 31.0}}, "structure": {"cell": {"a": 4.777, "c": 6.967}, "sites": [["Ca", "1a", 0, 0, 0], ["Mg", "1b", 0, 0, 0.5], ["Mg", "1c", 0.5, 0.5, 0], ["Mg", "1d", 0.5, 0.5, 0.5], ["Ga", "4i", 0, 0.5, 0.2735]], "relaxed_in": "r²SCAN", "starting_structure": "a calculated one from the Alexandria database"}, "ground_state": {"method": "r²SCAN", "program": "our DFT code", "energy_above_hull_meV_per_atom": 102, "magnetic_order": "none"}, "run_times": {"this_property": ["Our DFT code, r²SCAN single point with Bader charges (8 atoms, 576 k-points): 16 s on 4 vCPUs (AMD EPYC)."]}}